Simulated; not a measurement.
{"material": "amorphous SiO₂/largely crystalline HfO₂ with an oxide layer of 50% Ca and 50% La, at 3.6×10¹⁴ cations/cm²", "family": "thinner and thicker dipole layers between amorphous silica and largely crystalline hafnia", "design": {"dopant": "Ca", "codopant": "La", "share": 50, "cations": 4}, "added_cations_1e14_per_cm2": {"Ca": 1.81, "La": 1.81}, "method": "Learned potentials made this structure. NEP89 quenched the two films, and PET-MAD relaxed them, and then, with every mass set to 25 u, melted the middle of the stack at 5000 K, held it at 3200 K for 4.5 ps, cooled it to 1400 K in 9 ps and then to 100 K, and relaxed it. r²SCAN at 500 eV (PAW, Γ point, dipole correction) then relaxed it for up to 12 steps, towards 0.12 eV/Å. Atoms tagged 0 stayed where the potentials put them, and those tagged 2 moved as one body. The undoped stacks' and crystalline oxides' values were calculated beforehand in the DFT code, with the same PAW files. A threshold shift is the vacuum step of a blank, which is the same stack with a layer of HfO₂, less this stack's. The blank's layer has as many cations as this one. What HSE06 adds to the blank is taken from a blank with eight. No cell was tested for whether bonds still join the silica to the hafnia.", "check_against_measurements": "At this dose the method failed its check. With La, Al and Y, mean shifts from the blank were 0.165 V off, where predicting no shift gives 0.166, though the three came out in the measured order. From the stack with no layer, which wasn't the check's zero, they were 0.05 V off. The measured values were interpolated or scaled from other doses, and the other elements and quantities are unchecked at this one. No measured shift was compared for Ca. Measured with La alone, in other stacks: −55 mV for each 10¹⁴/cm² (Suarez-Segovia et al., IEEE Electron Device Letters), and −0.35 V from a cap of unknown dose (Sato et al., VLSI Symposium 2008).", "limits": "There is no silicon channel, gate metal or fixed charge, and the layer was put at the interface by hand. The potentials have no explicit long-range electrostatics. PET-MAD's energies favour large dipoles more than r²SCAN's do, so it probably exaggerates differences between layers. The slab's free faces can set its gap. The melt's height is fixed by an assumed volume for each oxide, which the added thickness mostly repeats.", "note": "This is one small glass. Its step scatters from glass to glass by 0.6 to 1.2 V, depending on the layer, so only the mean of many is a prediction. A state's shares are as the DFT code divides it among the atoms, and another division would give other shares.", "zero_of_the_shifts": "The blank only adds HfO₂ to HfO₂, which should shift nothing, yet its vacuum step lies 0.21 ± 0.05 V from that of the stack with no layer, for an unknown cause. So the zero of these shifts is unsure by about that much, and those from the blank were mostly more negative than the measured ones.", "threshold_shift_of_all_cells_V": {"mean": -0.35, "standard_error": 0.078, "cells": 127, "mean_from_the_stack_with_no_layer": -0.136}, "r2SCAN": {"vacuum_step_hafnia_less_silica_eV": -1.396, "slab_gap_eV": 4.34, "highest_filled_state_shares": {"O": 0.94, "Si": 0.0, "Hf": 0.05, "La": 0.01, "Ca": 0.0}, "lowest_empty_state_shares": {"O": 0.4, "Si": 0.0, "Hf": 0.58, "La": 0.0, "Ca": 0.01}, "threshold_shift_V": -0.56, "largest_force_left_eV_per_angstrom": 0.142, "dopants": {"Ca": {"effective_coordination_number": 5.2, "oxygen_bond_angstrom": 2.36, "share_of_its_oxygens_on_Si": 0.6, "share_of_its_oxygens_on_Hf": 0.6}, "La": {"effective_coordination_number": 4.98, "oxygen_bond_angstrom": 2.404, "share_of_its_oxygens_on_Si": 0.36, "share_of_its_oxygens_on_Hf": 0.82}}, "Si_O_Si_bridges": 44, "oxygens_on_one_Si": 9, "O_O_bonds": 0}, "structure_from_the_learned_potentials": {"cell_angstrom": [10.5, 10.5, 28.0], "elements": "O O O O O Si O Si O O O O Si O Si O Si O Si O O O O Si O Si Si Si O Si O O O Si O Si Si O Si Si O O Si O O Si O Si O O O O O O O Si Si O O O O Si O O O O O O Si O O Si O O O O Hf O Hf Hf Hf Hf O O O O O O O Hf O O O O O O Hf O Hf Hf O O O O O O Hf O O O O Hf O Hf O O O Hf O Hf O O O O Hf O O O O O Hf Hf Hf O O Hf Hf O O Hf O Hf Hf Hf La O O O Ca O Ca La O", "tags": "111010001010100110011111111010010001111111010010001100111010000001000010112111222221212221211121221211112122112121212222221122122212111112112112111111111", "positions_angstrom": [[3.386, 2.23, 9.867], [2.286, 7.817, 10.162], [5.729, 5.465, 12.013], [7.817, 4.798, 8.265], [10.367, 1.192, 12.339], [1.522, 1.25, 6.514], [5.402, 3.393, 8.008], [4.64, 0.647, 6.645], [7.514, 9.466, 13.826], [2.52, 8.545, 5.694], [4.333, 4.787, 9.99], [1.077, 5.396, 6.995], [4.258, 0.864, 9.651], [9.558, 6.74, 8.226], [8.636, 4.002, 7.108], [9.483, 1.071, 9.765], [4.421, 7.997, 12.822], [3.071, 0.876, 6.4], [10.462, 2.067, 8.867], [5.73, 0.175, 18.756], [3.885, 9.544, 13.154], [7.39, 6.566, 10.04], [5.713, 1.695, 13.548], [0.409, 5.163, 11.231], [1.363, 9.164, 12.332], [1.776, 7.743, 11.722], [7.104, 9.346, 15.374], [1.106, 8.886, 6.411], [0.554, 6.679, 11.793], [4.436, 5.568, 6.013], [0.708, 10.421, 5.951], [0.93, 2.607, 10.127], [4.964, 9.688, 6.011], [10.241, 6.297, 6.807], [1.336, 2.779, 5.908], [8.566, 8.542, 12.958], [4.84, 4.222, 11.43], [9.016, 9.505, 11.699], [6.148, 1.616, 12.017], [9.168, 0.637, 11.371], [4.869, 7.601, 14.34], [9.574, 5.1, 10.284], [2.011, 4.146, 6.541], [3.699, 2.951, 16.487], [1.316, 8.785, 8.038], [4.153, 4.334, 8.493], [3.343, 3.585, 11.907], [5.995, 3.208, 6.484], [0.04, 7.7, 6.028], [4.352, 5.691, 7.634], [1.759, 4.895, 10.302], [9.645, 8.102, 14.073], [7.597, 3.036, 6.378], [9.241, 5.176, 6.139], [3.098, 10.189, 9.711], [2.323, 3.381, 10.538], [6.64, 6.741, 11.485], [9.753, 3.099, 7.85], [7.84, 7.133, 12.519], [5.626, 4.54, 5.619], [3.855, 8.33, 7.933], [4.02, 8.399, 6.303], [4.667, 7.1, 5.567], [5.421, 1.825, 5.879], [1.115, 1.322, 8.059], [5.134, 0.679, 11.009], [2.792, 3.655, 7.894], [5.012, 0.698, 8.229], [2.661, 8.774, 8.955], [3.067, 4.83, 5.499], [5.928, 3.067, 11.291], [8.626, 5.834, 9.194], [5.671, 10.051, 15.533], [7.182, 5.328, 16.705], [2.26, 2.009, 22.5], [2.035, 8.263, 15.506], [9.291, 1.392, 16.786], [7.206, 7.856, 16.002], [7.51, 8.407, 22.073], [2.258, 5.821, 20.978], [0.509, 8.408, 22.076], [0.51, 3.156, 22.075], [7.51, 6.934, 20.685], [9.36, 8.324, 18.217], [0.509, 9.658, 20.491], [4.022, 5.67, 16.856], [0.51, 1.685, 20.685], [5.76, 7.262, 22.499], [0.51, 4.408, 20.492], [5.796, 6.756, 17.139], [9.257, 9.701, 22.446], [4.225, 8.2, 16.978], [2.283, 5.645, 18.844], [9.376, 1.286, 14.846], [9.258, 2.009, 22.499], [5.611, 3.043, 18.295], [4.01, 8.407, 22.076], [7.508, 1.684, 20.685], [10.497, 2.699, 13.873], [5.758, 5.82, 20.977], [9.543, 4.15, 14.78], [0.207, 2.791, 17.17], [9.247, 0.407, 18.812], [0.541, 0.107, 16.76], [2.259, 7.26, 22.501], [6.185, 8.081, 18.554], [5.758, 0.571, 20.975], [9.259, 7.26, 22.5], [5.734, 5.538, 18.848], [2.111, 8.347, 18.41], [4.007, 4.406, 20.494], [0.456, 9.5, 18.428], [7.509, 9.658, 20.489], [3.983, 9.731, 18.38], [4.007, 9.657, 20.492], [3.108, 7.12, 12.443], [2.257, 9.702, 22.449], [2.258, 0.572, 20.976], [0.509, 6.935, 20.686], [9.259, 0.572, 20.974], [5.759, 2.011, 22.5], [5.758, 4.452, 22.451], [7.805, 2.632, 17.114], [9.225, 5.054, 18.753], [7.509, 3.156, 22.076], [4.009, 1.684, 20.686], [2.238, 3.1, 18.514], [4.009, 6.933, 20.689], [7.507, 4.408, 20.492], [2.256, 4.451, 22.452], [7.324, 4.167, 18.338], [9.259, 5.821, 20.976], [7.648, 9.365, 18.432], [0.748, 5.779, 16.776], [2.292, 0.404, 18.828], [3.819, 9.171, 15.182], [2.094, 1.768, 16.876], [9.258, 4.45, 22.449], [7.923, 10.24, 16.526], [3.969, 4.137, 18.269], [5.76, 9.702, 22.448], [0.619, 4.437, 18.334], [2.399, 6.919, 17.043], [4.009, 3.156, 22.076], [5.667, 1.906, 15.963], [1.589, 1.837, 14.78], [3.505, 0.239, 16.574], [7.699, 1.239, 11.713], [0.432, 9.879, 14.458], [0.42, 4.049, 12.379], [2.495, 0.478, 12.058], [9.196, 6.134, 15.538], [5.546, 7.956, 11.632]]}, "structure_after_r2SCAN": {"cell_angstrom": [10.5, 10.5, 28.0], "elements": "O O O O O Si O Si O O O O Si O Si O Si O Si O O O O Si O Si Si Si O Si O O O Si O Si Si O Si Si O O Si O O Si O Si O O O O O O O Si Si O O O O Si O O O O O O Si O O Si O O O O Hf O Hf Hf Hf Hf O O O O O O O Hf O O O O O O Hf O Hf Hf O O O O O O Hf O O O O Hf O Hf O O O Hf O Hf O O O O Hf O O O O O Hf Hf Hf O O Hf Hf O O Hf O Hf Hf Hf La O O O Ca O Ca La O", "tags": "111010001010100110011111111010010001111111010010001100111010000001000010112111222221212221211121221211112122112121212222221122122212111112112112111111111", "positions_angstrom": [[3.303, 2.202, 10.04], [2.275, 7.787, 10.133], [5.772, 5.466, 12.039], [7.817, 4.798, 8.265], [10.36, 1.137, 12.14], [1.522, 1.25, 6.514], [5.402, 3.393, 8.008], [4.64, 0.647, 6.645], [7.323, 9.571, 13.53], [2.52, 8.545, 5.694], [4.428, 4.852, 9.954], [1.077, 5.396, 6.995], [4.244, 0.901, 9.653], [9.558, 6.74, 8.226], [8.636, 4.002, 7.108], [9.438, 1.026, 9.634], [4.396, 8.036, 12.643], [3.071, 0.876, 6.4], [10.462, 2.067, 8.867], [5.546, 0.44, 18.324], [3.822, 9.584, 12.822], [7.408, 6.574, 10.012], [5.734, 1.77, 13.428], [0.503, 5.184, 11.061], [1.244, 9.134, 12.207], [1.752, 7.722, 11.679], [6.926, 9.536, 15.08], [1.106, 8.886, 6.411], [0.558, 6.616, 11.786], [4.436, 5.568, 6.013], [0.708, 10.421, 5.951], [0.883, 2.607, 10.088], [4.964, 9.688, 6.011], [10.241, 6.297, 6.807], [1.336, 2.779, 5.908], [8.437, 8.634, 12.781], [4.873, 4.258, 11.384], [8.916, 9.501, 11.482], [6.166, 1.664, 11.902], [9.114, 0.626, 11.204], [4.861, 7.75, 14.176], [9.581, 5.079, 10.284], [2.011, 4.146, 6.541], [3.516, 3.06, 16.207], [1.316, 8.785, 8.038], [4.153, 4.334, 8.493], [3.414, 3.739, 11.936], [5.995, 3.208, 6.484], [0.04, 7.7, 6.028], [4.352, 5.691, 7.634], [1.81, 4.925, 10.107], [9.49, 8.278, 13.934], [7.597, 3.036, 6.378], [9.241, 5.176, 6.139], [3.097, 10.188, 9.694], [2.191, 3.438, 10.755], [6.606, 6.728, 11.417], [9.753, 3.099, 7.85], [7.774, 7.166, 12.473], [5.626, 4.54, 5.619], [3.855, 8.33, 7.933], [4.02, 8.399, 6.303], [4.667, 7.1, 5.567], [5.421, 1.825, 5.879], [1.115, 1.322, 8.059], [5.24, 0.682, 10.908], [2.792, 3.655, 7.894], [5.012, 0.698, 8.229], [2.661, 8.774, 8.955], [3.067, 4.83, 5.499], [5.959, 3.106, 11.174], [8.626, 5.834, 9.194], [5.475, 10.165, 15.264], [6.949, 5.518, 16.245], [2.067, 2.209, 22.082], [1.846, 8.433, 15.114], [9.129, 1.572, 16.485], [7.109, 8.129, 15.861], [7.316, 8.607, 21.655], [2.065, 6.02, 20.56], [0.316, 8.608, 21.658], [0.316, 3.356, 21.657], [7.316, 7.134, 20.267], [9.146, 8.484, 17.89], [0.315, 9.858, 20.073], [3.818, 5.806, 16.424], [0.317, 1.885, 20.268], [5.567, 7.462, 22.081], [0.317, 4.608, 20.075], [5.555, 6.947, 16.705], [9.064, 9.901, 22.029], [3.967, 8.314, 16.573], [2.091, 5.811, 18.414], [9.241, 1.442, 14.537], [9.065, 2.209, 22.081], [5.452, 3.288, 17.96], [3.817, 8.606, 21.658], [7.315, 1.884, 20.267], [10.468, 2.699, 13.592], [5.565, 6.02, 20.559], [9.539, 4.333, 14.102], [0.072, 2.98, 16.711], [9.031, 0.577, 18.414], [0.353, 0.273, 16.439], [2.066, 7.46, 22.084], [5.782, 8.393, 18.164], [5.565, 0.771, 20.557], [9.066, 7.46, 22.083], [5.554, 5.798, 18.42], [1.881, 8.463, 17.998], [3.814, 4.606, 20.076], [0.273, 9.619, 18.06], [7.315, 9.857, 20.072], [3.911, 9.818, 18.002], [3.814, 9.856, 20.074], [3.079, 7.111, 12.403], [2.063, 9.902, 22.032], [2.065, 0.771, 20.558], [0.316, 7.135, 20.268], [9.066, 0.772, 20.556], [5.566, 2.211, 22.082], [5.565, 4.652, 22.034], [7.688, 2.878, 16.762], [9.044, 5.248, 18.322], [7.316, 3.356, 21.658], [3.816, 1.884, 20.268], [2.031, 3.266, 18.2], [3.816, 7.133, 20.271], [7.314, 4.607, 20.074], [2.063, 4.651, 22.034], [7.142, 4.419, 17.928], [9.066, 6.021, 20.559], [7.434, 9.501, 18.014], [0.535, 5.917, 16.337], [2.119, 0.551, 18.434], [3.626, 9.361, 14.846], [1.94, 1.863, 16.635], [9.065, 4.65, 22.031], [7.71, 10.517, 16.169], [3.76, 4.315, 17.881], [5.566, 9.902, 22.031], [0.435, 4.61, 17.921], [2.186, 7.059, 16.61], [3.816, 3.356, 21.659], [5.528, 2.01, 15.792], [1.521, 1.8, 14.46], [3.345, 0.357, 16.242], [7.735, 1.326, 11.638], [0.304, 10.014, 14.23], [0.884, 3.913, 12.061], [2.231, 0.487, 11.779], [8.99, 6.192, 15.077], [5.496, 7.924, 11.445]]}, "run_times": ["melt and quench of 2 cells with the learned potential PET-MAD, 64 runs (153 atoms): 2,078 to 5,791 s each on 4 vCPUs (AMD EPYC, Intel Xeon).", "r²SCAN relaxation, 127 runs (153 atoms): 92 to 796 s each on 16 vCPUs (AMD EPYC, Intel Xeon).", "HSE06 single point, 4 runs (153 atoms): 467 to 1,190 s each on 16 vCPUs (AMD EPYC, Intel Xeon)."]}